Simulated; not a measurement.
{"formula": "Ti8NbBi2", "space_group": "C2/m", "property": "orbital make-up of the electronic states", "method": {"name": "r²SCAN, with Löwdin's projections of the states", "program": "our DFT code", "known_error": "In our tests on 61 crystals, our DFT code and VASP agreed within 0.05 eV on a centre and 1 point on a share nine times in ten, but another choice of orbitals often changes a share by 10 to 60% of itself, and typically moves a centre by 0.1 eV, or by 0.3 for an early metal's d and 0.7 for a metal's p."}, "notes": ["Our DFT code projects the states on free atoms' orbitals, made orthogonal by Löwdin's method, and our own script averages over energy, so counts and shares are approximate.", "A shell's centre is the mean energy of the middle 80% of its filled states, over all its element's atoms, and its marks are the means around their 10% and 90% points. Its count includes its share of the bonds, so a formally empty shell has one too.", "Energies are from the Fermi level, and states are counted down to −17 eV. A shell may have gaps between its marks, so its centre is a mean and needn't be a level. Weight in a distant band can pull a mark far out, and the centre too.", "Densities of states are of both spins, and are converged to about 5%, except beside narrow peaks and in dips. Those at the Fermi level are averaged over about 0.1 eV, so beside a steep edge they take in its tail.", "The rest of the states lies in shells that aren't named, such as most elements' outer s, or in no orbital, as between the atoms. Most metals' empty p shells aren't projected on, so their neighbours' counts and shares take in part of that weight.", "These states are calculated without spin–orbit coupling, which would split Bi 6p.", "The remaining notes are on the crystal's structure and ground state.", "r²SCAN can give a metal moments that are too large, or that the real one lacks, and can choose the wrong order."], "caution": "The crystal's structure or ground state is in some doubt; see the notes after the results.", "values": {"filled_shells": {"Ti 3d": {"electrons_per_atom": 2.9, "centre_eV": -1.25, "lower_mark_eV": -3.1, "upper_mark_eV": -0.4}, "Nb 4d": {"electrons_per_atom": 4.5, "centre_eV": -1.57, "lower_mark_eV": -3.1, "upper_mark_eV": -0.6}, "Bi 6s": {"electrons_per_atom": 1.6, "centre_eV": -12.0, "lower_mark_eV": -12.6, "upper_mark_eV": -9.1}, "Bi 6p": {"electrons_per_atom": 3.8, "centre_eV": -3.84, "lower_mark_eV": -5.4, "upper_mark_eV": -1.6}}, "states_at_the_fermi_level_per_eV_per_atom": 0.44, "mean_states_per_eV_per_atom_in_ranges_from_the_fermi_level": {"−1.5 to 0 eV": 1.27, "−0.3 to 0 eV": 0.5, "0 to 0.3 eV": 0.65, "0 to 1.5 eV": 1.04}, "shares_at_the_fermi_level_percent": {"Ti 3d": 83, "Nb 4d": 7, "Bi 6p": 2, "the rest": 8}, "states_at_the_fermi_level_per_eV_per_atom_of_its_element": {"Ti 3d": 0.5, "Nb 4d": 0.32, "Bi 6s": 0.009, "Bi 6p": 0.046}}, "structure": {"cell": {"a": 13.765, "b": 4.779, "c": 7.429, "beta": 122.64}, "sites": [["Ti", "4i", 0.0834, 0, 0.4396], ["Ti", "4i", 0.1755, 0, 0.8866], ["Ti", "4i", 0.3731, 0, 0.8374], ["Ti", "4i", 0.4616, 0, 0.2633], ["Nb", "2a", 0, 0, 0], ["Bi", "4i", 0.2773, 0, 0.3431]], "relaxed_in": "r²SCAN", "starting_structure": "a calculated one from the Alexandria database"}, "ground_state": {"method": "r²SCAN", "program": "our DFT code", "energy_above_hull_meV_per_atom": 0, "magnetic_order": "antiferromagnetic"}, "notes_on_the_results": {"notes": ["Within 1.5 eV of the Fermi level the density of states, per eV and atom and averaged over about 0.1 eV, is highest (1.76) at −0.85 eV. It stays above half of that from −1.58 to −0.33 eV, which reaches beyond those 1.5 eV. Within 1.5 eV of the Fermi level it is lowest (0.43) at −0.05 eV.", "The remaining notes are on the crystal's structure and ground state.", "The crystal's relaxation moved far from the starting structure."]}, "run_times": {"this_property": ["Our DFT code, r²SCAN single point with density of states (22 atoms, 120 k-points, 756-point k-mesh for the density of states, spin-polarised): 4.6 min on 16 vCPUs (AMD EPYC)."]}}